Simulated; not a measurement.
{"formula": "InSiS3", "space_group": "P-31m", "property": "refractive index and optical absorption", "method": {"name": "r²SCAN+rVV10 by independent particles, moved to HSE06's gap, without excitons, local fields, phonons or spin–orbit coupling", "program": "dft", "known_error": "In our tests on 54 crystals with direct gaps over 1.2 eV, it missed the refractive index measured below the gap by 3% on average, while Abbe numbers were about a quarter too high, and absorption near the edge was often only half the measured."}, "notes": ["Local fields would lower the index and the absorption most for light polarised perpendicular to its layers. In our tests on four layered semiconductors, that index less the one within the layers was 0.2 to 0.6 too high, so a large birefringence may be half the real one, and a small one many times too small or of the wrong sign.", "The onsets share the error of HSE06's gap. In our tests on 150 semiconductors to which it gave 1 to 4 eV, HSE06 missed the measured gap by 0.3 eV on average, and was up to about 1 eV too narrow in ionic ones.", "Coordinates of k are in the reciprocal axes of the conventional cell.", "The remaining notes are on the crystal's structure and ground state.", "The gap in r²SCAN+rVV10 is typically 20 to 30% too narrow, by our tests."], "caution": "Some of these results are doubtful; see the notes after them.", "structure": {"cell": {"a": 6.209, "c": 6.546}, "sites": [["In", "2c", "1/3", "2/3", 0], ["Si", "2e", 0, 0, 0.1721], ["S", "6k", 0.3324, 0, 0.2568]], "relaxed_in": "r²SCAN+rVV10", "starting_structure": "a calculated one from the Alexandria database"}, "values": {"refractive_index_at_long_wavelengths": 2.54, "electronic_permittivity": 6.46, "refractive_index_at_589_nm": 2.72, "refractive_index_at_589_nm_by_polarisation": {"across c": 2.79, "along c": 2.55}, "birefringence_at_long_wavelengths": 0.193, "birefringence_at_589_nm": 0.245, "abbe_number": null, "onset_of_direct_absorption_at_1_per_μm_eV": 2.93, "onset_above_band_gap_eV": 0.82, "onset_of_direct_absorption_at_10_per_μm_eV": 3.03, "direct_absorption_at_589_nm_per_μm": 0, "efficiency_of_an_ideal_solar_cell_0.5_μm_thick_by_direct_absorption_percent": 3.6}, "ground_state": {"method": "r²SCAN+rVV10", "program": "dft", "energy_above_hull_meV_per_atom": 0, "magnetic_order": "none"}, "notes_on_the_results": {"notes": ["Every transition is moved up by 0.55 eV, which makes the least direct gap 2.93 eV, as in HSE06. The band gap in HSE06 is 2.11 eV, and without phonons nothing is absorbed between the two.", "The transition across r²SCAN+rVV10's least direct gap, at a point near k = (0.44, 0.12, 0.22), is weak: its Kane energy 2|p|²/m is 0.31 eV, as a mean over polarisations (0.09 across c and 0.77 along c). The first transition at that point whose mean Kane energy is 1 eV or more lies 1.59 eV higher. But absorption is strong just above that gap, so the transition across the least direct gap doesn't describe the edge.", "The polarisations' onsets lie close together: their spread, from where one reaches 1 per μm to where all do, is 0.01 eV.", "Up to 10 eV, the mean ε₂, smoothed, has peaks of 2.3 at 3.1 eV, 9.1 at 5.8 eV and 11 at 7.6 eV.", "The mean index rises by 0.1694 from 656 to 486 nm, for an Abbe number of 10.1, which doesn't count, since the crystal absorbs at or near those wavelengths.", "Sunlight (AM1.5G) offers 12.2 mA/cm² above the band gap of 2.11 eV, of which a film 500 nm thick on a mirror, with no reflection at its front, absorbs 2.2. With only the radiative loss of a perfect absorber with that gap, a film's efficiency would be 3.6%. That counts only direct absorption. With so indirect a gap a real film also absorbs with a phonon's help, as silicon does, and could be far more efficient."]}, "run_times": {"this_property": ["HSE06 single point with band energies (10 atoms, 4×4×4 k-mesh, bands at 3 k-points): 32 s on 16 vCPUs (AMD EPYC).", "r²SCAN+rVV10 single point with independent-particle optics, 2 runs (10 atoms, 81 k-points): 13 s (1 k-point for the optics, 18 empty bands) and 1.7 min (42 empty bands) on 4 vCPUs (AMD EPYC).", "Together these used 16 vCPU-minutes."]}}